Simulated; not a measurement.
{"film": "amorphous GeO₂", "guest": "Cd", "method": "Plane-wave PAW DFT in our DFT code, at Γ, in fixed periodic cells with one added atom of the guest. Many starts were proposed by a learned potential, and r²SCAN found every structure here, with a cutoff of 330 eV, coarse grids and a held total spin. Energies are single points at those structures, with a free spin and the program's search for lower electronic states, in r²SCAN, r²SCAN+rVV10 and PBEsol at 570 eV, and in HSE06 and DD-PBE0 at 510 eV. (The cutoffs are smooth, and the program's warnings quote their upper ends, 10% higher.) Another method may prefer another site, spin or path than r²SCAN's. DD-PBE0 is PBE0 with 1/ε∞ of exact exchange, here 0.4. A full shell with a wide gap was tested for a magnetic state only in r²SCAN. There is no spin–orbit coupling, and no thermal or zero-point term. A cell's highest filled and lowest empty Kohn–Sham levels are given where they lie at the guest, shifted for its images, which can put them outside the gap.", "cells": "The film is modelled by 6 periodic cells, with no surface, which were chosen from 11 for a low energy and a wide gap. First the learned potential PET-MAD-S 1.6 quenched them from the melt at a median rate of about 60 K/ps, with springs to keep hot anions from pairing. r²SCAN, in an earlier build of our DFT code, then aged each by keeping whichever of over 100 local disturbances lowered it, and r²SCAN+rVV10 relaxed it to zero stress. This record uses 2 of them.", "check_against_measurements": "We found no measured energy of solution or charge level to check these against. Ten ions' bonds in silica, two silicate glasses and As₂Se₃ were a mean of 3.7% from those in X-ray absorption, and mostly too long, which missed our mark of 3%. The measured ions have compensating charges nearby, which these lack, and six are in a glass of another composition.", "known_errors": "Cells scatter by a median 0.14 eV, and in 10 trials another seed's first search moved the stablest energy by a mean of 0.15 eV (each about 6% of a typical one), and at worst by 0.65 eV. In cells four times as large, 9 energies at charge +1 moved by a mean of 0.02 eV (about 1%), 16 at +2 by 0.10 eV (2%), and 10 at higher charges by 0.25 eV (5%), and at worst by 0.53 eV. About a tenth of charged sites have a potential that is centred away from the guest, and can be further off. VASP's r²SCAN, at the same structures, differed from 21 energies of solution by a mean of 0.04 eV (1.5%). A search twice as hard found a site over 0.1 eV lower for 16 of 81 charges, and ended that much higher for 3. Real films have rarer and deeper sites, and other defects, than a few small cells do, and their density may differ.", "film_alone": {"atoms_in_a_cell": {"Ge": 36, "O": 72}, "density_g_per_cm3": 3.45, "r²SCAN_permittivity_at_Γ_as_a_median_of_three_cells": {"static": 5.12, "optical": 2.5}, "gap_at_Γ_eV": {"r²SCAN": 4.08, "r²SCAN+rVV10": 4.04, "PBEsol": 3.39, "HSE06": 5.33, "DD-PBE0": 7.73}}, "definitions": "An energy of solution is that of moving one atom from its own crystal (hcp Cd, relaxed in each semilocal method on a dense mesh), or from the vacuum, to the lowest site found in a cell. Any electrons go to or from the middle of that method's gap. A real contact sets another Fermi level, and each eV higher adds the charge × 1 eV, so a negative energy needn't mean that the metal dissolves. A charge is the whole cell's, and needn't be the guest's oxidation state. Its images are corrected by Kumagai and Oba's scheme. Charges from 0 to +2 were tried. A learned potential relaxed over 100 starts in a cell, in its voids and its bonds, and at each charge r²SCAN relaxed the lowest few and some others. The guest replaces no atom, so a slow reaction with the film could end lower. A charge has values only if r²SCAN leaves no loose electron, hole or spin in the film in at least half of the cells, though the film's own bonds may take up or give a pair of electrons. A level under 0 or over the gap lies in a band. Two of the film's atoms count as bonded up to 0.33 Å over their covalent radii's sum, unless both are Si, Ge, B or P and they share two or more N, O or C neighbours. A bond is listed as broken or made only if their distance also changes by over 0.5 Å, and a metal's contacts with metals, Si or Ge aren't listed.", "stablest_charge_at_mid-gap": {"r²SCAN": "+2", "r²SCAN+rVV10": "+2", "PBEsol": "+2", "HSE06": "+2", "DD-PBE0": "+2"}, "its_mean_energy_of_solution_eV": {"from_its_crystal": {"r²SCAN": -0.7, "r²SCAN+rVV10": -0.82, "PBEsol": -0.49}, "from_the_free_atom": {"r²SCAN": -1.77, "r²SCAN+rVV10": -2.15, "PBEsol": -1.68, "HSE06": -1.81, "DD-PBE0": -2.4}}, "mean_charge_levels_over_the_valence_edge_eV": {"r²SCAN": {"+2/0": 2.38}, "r²SCAN+rVV10": {"+2/0": 2.38}, "PBEsol": {"+2/0": 2.03}, "HSE06": {"+2/0": 3.31}, "DD-PBE0": {"+2/0": 4.82}}, "methods_agree_on": {"the_stablest_charge": true, "the_sign_from_its_crystal": true, "the_sign_from_the_free_atom": true}, "by_charge": {"0": {"mean_from_its_crystal_eV": {"r²SCAN": -0.03, "r²SCAN+rVV10": -0.1, "PBEsol": 0.18}, "mean_from_the_free_atom_eV": {"r²SCAN": -1.1, "r²SCAN+rVV10": -1.43, "PBEsol": -1.02, "HSE06": -0.52, "DD-PBE0": -0.49}, "r²SCAN_lowest_sites": {"cell 1": {"from_its_crystal_eV": -0.12, "film's_bonds_changed": {"broken": {"Ge–O": 1}}, "neighbours_Å": "O 2.07, O 2.26, O 2.28, O 2.34, O 2.54", "guest's_Bader_charge_e": 1.37, "cell's_moment_μB": 0, "highest_filled_level": {"over_the_film's_valence_edge_eV": 1.39, "share_on_the_guest": 0.01}, "atoms_within_3.6_Å_of_the_guest_xyz": "O 0.52 1.93 -0.56; O -0.76 -1.88 0.99; O -1.84 0.47 1.26; O 1.90 -0.69 1.19; O 0.94 -0.93 -2.17; O -0.13 -0.45 3.13; Ge 0.19 2.32 -2.18; Ge -1.75 -1.03 2.47; O -1.36 1.60 -2.62; Ge 1.36 -1.24 2.84; O -1.10 -2.82 -1.58; Ge -1.03 -3.35 0.11; O 3.33 0.99 -0.53"}, "cell 2": {"from_its_crystal_eV": 0.05, "film's_bonds_changed": {"broken": {"Ge–O": 1}}, "neighbours_Å": "O 2.06, O 2.30, O 2.30, O 2.33, O 2.53", "guest's_Bader_charge_e": 1.36, "cell's_moment_μB": 0, "highest_filled_level": {"over_the_film's_valence_edge_eV": 0.94, "share_on_the_guest": 0.03}, "atoms_within_3.6_Å_of_the_guest_xyz": "O 0.45 -1.99 0.28; O 1.93 1.23 0.23; O 0.44 1.24 -1.89; O -0.46 2.26 0.39; O -1.79 -0.32 1.76; O -2.58 -0.43 -0.71; O 0.76 -0.05 2.69; Ge 1.07 2.68 -0.71; Ge -2.88 -1.33 0.78; Ge -0.76 -0.88 3.06; Ge -0.57 -3.06 1.14; Ge 3.51 0.51 0.17; Ge -1.82 2.76 1.33; Ge -3.26 1.17 -0.97"}}}, "+1": {"mean_from_its_crystal_eV": {"r²SCAN": -0.03, "r²SCAN+rVV10": -0.14, "PBEsol": 0.08}, "mean_from_the_free_atom_eV": {"r²SCAN": -1.1, "r²SCAN+rVV10": -1.48, "PBEsol": -1.11, "HSE06": -0.77, "DD-PBE0": -0.91}, "r²SCAN_lowest_sites": {"cell 1": {"from_its_crystal_eV": -0.07, "charge_correction_in_that_eV": 0.31, "film's_bonds_changed": "none", "neighbours_Å": "O 2.44, O 2.53, O 2.56", "guest's_Bader_charge_e": 0.91, "cell's_moment_μB": 1.0, "guest's_Hirshfeld_moment_μB": 0.62, "highest_filled_level": {"over_the_film's_valence_edge_eV": 1.96, "share_on_the_guest": 0.58}, "atoms_within_3.6_Å_of_the_guest_xyz": "O -0.47 2.21 0.94; O -2.32 -1.00 0.10; O 0.89 -0.96 2.20; O 2.14 2.05 0.41; O -1.48 0.46 2.73; O -1.41 1.88 -2.34; O -1.31 -0.82 -2.95; Ge 0.90 3.27 0.62; Ge -0.47 -0.83 3.37; Ge -1.24 2.16 2.56"}, "cell 2": {"from_its_crystal_eV": 0.02, "charge_correction_in_that_eV": 0.32, "film's_bonds_changed": "none", "neighbours_Å": "O 2.26, O 2.29, O 2.42, O 2.48, O 2.54", "guest's_Bader_charge_e": 1.24, "cell's_moment_μB": 1.0, "guest's_Hirshfeld_moment_μB": 0.22, "atoms_within_3.6_Å_of_the_guest_xyz": "O -2.04 -0.89 0.40; O 2.21 -0.37 -0.45; O -0.37 1.84 -1.53; O 0.74 2.18 0.92; O 0.39 -0.98 -2.32; O -1.23 0.71 2.38; Ge -0.18 3.09 -0.27; Ge 2.14 -1.11 -2.10; Ge -2.67 -0.21 1.91"}}}, "+2": {"mean_from_its_crystal_eV": {"r²SCAN": -0.7, "r²SCAN+rVV10": -0.82, "PBEsol": -0.49}, "mean_from_the_free_atom_eV": {"r²SCAN": -1.77, "r²SCAN+rVV10": -2.15, "PBEsol": -1.68, "HSE06": -1.81, "DD-PBE0": -2.4}, "r²SCAN_lowest_sites": {"cell 1": {"from_its_crystal_eV": -0.69, "charge_correction_in_that_eV": 1.16, "film's_bonds_changed": "none", "neighbours_Å": "O 2.21, O 2.21, O 2.33, O 2.38, O 2.41", "guest's_Bader_charge_e": 1.42, "cell's_moment_μB": 0, "atoms_within_3.6_Å_of_the_guest_xyz": "O -0.64 1.59 1.39; O 0.36 -2.17 -0.18; O 1.85 -0.68 1.25; O -0.88 0.65 -2.12; O 0.78 2.16 -0.74; Ge 1.97 -2.33 0.60; Ge 0.13 3.05 0.64; Ge 0.20 2.06 -2.42; O -0.93 -0.41 3.12; O -1.63 -2.03 -2.05; Ge -1.03 -0.81 -3.15; O 0.68 -1.09 -3.21; Ge -0.54 -3.20 -1.35; Ge -1.45 1.25 2.95"}, "cell 2": {"from_its_crystal_eV": -0.71, "charge_correction_in_that_eV": 1.11, "film's_bonds_changed": "none", "neighbours_Å": "O 2.21, O 2.26, O 2.33, O 2.41, O 2.45", "guest's_Bader_charge_e": 1.45, "cell's_moment_μB": 0, "atoms_within_3.6_Å_of_the_guest_xyz": "O -1.96 -0.92 0.47; O 2.19 -0.48 -0.31; O -0.32 1.79 -1.45; O 0.76 2.08 0.97; O 0.42 -1.01 -2.20; O -1.13 0.60 2.45; Ge -0.13 3.05 -0.20; Ge 2.17 -1.19 -1.98; Ge -2.59 -0.28 2.01"}}}}, "doubts": ["Some of these results are doubtful; see the notes after them."], "notes_on_the_results": {"doubts": ["At charge +1 in cell 2, in PBEsol, much of the spin lies in the film, away from the guest."]}, "run_times": ["the guest's starting places, by geometry alone, 2 runs: 7 to 11 s each on 4 vCPUs (AMD EPYC 9755).", "relaxations with a learned potential, and not DFT, 12 runs (109 atoms): 2 to 19 s each on one shared H100.", "relaxations at each charge, in r²SCAN at the searches' cutoff, in our DFT code, 2 runs (109 atoms): 56 to 69 s each on one H100.", "single points in r²SCAN, then r²SCAN+rVV10, then PBEsol, with the search for lower states, in our DFT code, 8 runs (108 to 109 atoms): 54 to 259 s each on 8 vCPUs (AMD EPYC, AMD EPYC 9755).", "single points in HSE06, then DD-PBE0, with the search for lower states, in our DFT code, 2 runs (108 atoms): 15 s each on one H200.", "single points in HSE06, then DD-PBE0, with the search for lower states, in our DFT code, 6 runs (109 atoms): 15 to 27 s each on one H100.", "relaxations of the film with the guest taken out, in r²SCAN at the searches' cutoff, in our DFT code, 2 runs (108 atoms): 307 to 394 s each on 4 vCPUs (AMD EPYC 9755).", "the free atom in r²SCAN, in our DFT code (1 atoms): 21 s on 8 vCPUs (AMD EPYC).", "the free atom in r²SCAN+rVV10, in our DFT code (1 atoms): 33 s on 8 vCPUs (AMD EPYC).", "the free atom in PBEsol, in our DFT code (1 atoms): 8 s on 8 vCPUs (AMD EPYC).", "the free atom in HSE06, in our DFT code (1 atoms): 29 s on 8 vCPUs (AMD EPYC).", "the free atom in DD-PBE0, in our DFT code (1 atoms): 40 s on 8 vCPUs (AMD EPYC 9755).", "the guest's own crystal, relaxed in r²SCAN, in our DFT code (2 atoms): 21 s on 8 vCPUs (AMD EPYC).", "the guest's own crystal, relaxed in r²SCAN+rVV10, in our DFT code (2 atoms): 26 s on 8 vCPUs (AMD EPYC).", "the guest's own crystal, relaxed in PBEsol, in our DFT code (2 atoms): 16 s on 8 vCPUs (AMD EPYC)."]}